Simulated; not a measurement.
{"title": "On amorphous AlOF, SiCl₃(CH₃) hands one Cl to one Al atom, and leaves with one of the surface's halogen atoms", "sort": "barrier of a ligand exchange", "process": "A model of a step in thermal atomic layer etching. Materials and reagents are varied systematically, so this pair needn't be a known or workable etch.", "equation": "F* + SiCl₃(CH₃) → Cl* + SiFCl₂(CH₃)", "notation": "A star marks what is bound to the surface. Each gas is the one written molecule, though some would condense or form dimers, as those of Al and Ga do strongly.", "surface": "amorphous AlOF. The reacting atom is one of the top Al atoms, chosen for its bonds to F. It starts with 4 F and 2 O as neighbours, of which 1 F is terminal. Only paths that hand the ligand to that atom were searched. A deeper search found a form 0.21 eV lower in r²SCAN+rVV10, from which no path was sought.", "series": [{"series": "On fluorides and fluorinated surfaces, SiCl₃(CH₃) hands one Cl to a metal atom, and leaves with one of the surface's halogen atoms", "what_changes": "the surface", "here": "amorphous AlOF"}, {"series": "On amorphous AlOF, a reagent hands one Cl to one Al atom, and leaves with one of the surface's halogen atoms", "what_changes": "the reagent", "here": "SiCl₃(CH₃)"}, {"series": "On amorphous AlOF, a compound of Si hands one Cl to one Al atom, and leaves with one of the surface's halogen atoms", "what_changes": "the ligands that stay", "here": "SiCl₃(CH₃)"}], "method": {"slab": "The slab is the lowest of 16 melts that were quenched within about 25 ps by the learned potential PET-MAD with D3(BJ). Both its sides were relaxed in r²SCAN+rVV10 before its lowest atoms were held. For this record DFT relaxed all but the 50 held atoms of the slab's 108 (Al₃₆O₃₆F₃₆), in a periodic cell of 11.80 by 11.80 Å at 90° (1.39 nm²) that is 27.5 Å high.", "dft": "Plane-wave PAW DFT, with a cutoff of 570 eV (around which the plane waves fade out), the Γ point alone, Gaussian smearing of 0.02 eV and a dipole correction. Each gas is one molecule in a box, at the same cutoff. Structures were converged on r²SCAN+rVV10's own forces, to 0.03 eV/Å unless a doubt says otherwise, by our optimiser, in which a learned potential only chooses the next point. Each energy is then a single point with a search for lower electronic states, magnetic ones included. The values in HSE06-D3(BJ), rev-vdW-DF2, RPBE and ωB97M-V are such single points on r²SCAN+rVV10's structures, and not those methods' own minima or saddles. RPBE has no dispersion term, so can put a state that dispersion binds, as it does a large adsorbed molecule, far too high.", "search": "Paths were searched with the potential PET-MAD (PET-MAD-S 1.6, learned from r²SCAN without spin), with D3(BJ) added. From 45 choices of reacting atoms it relaxed 276 poses with the bonds half made, tried to climb from 35 of them to saddles, and drove the bonds from 20 other starts, and found 42 paths, repeats included. The choices were of these sorts: Si goes to a terminal F of the same Al atom; Si goes to a bridging F of the same Al atom; Si goes to a terminal F that isn't bonded to that Al atom; Si goes to a bridging F that isn't bonded to that Al atom. 7 of the lowest paths were then tried in DFT. The record gives one that runs downhill from the gas if there is one, and otherwise the lowest, preferring those without side reactions. Each saddle has a negative curvature in DFT, and was followed down on both sides. A lower path, or another reaction altogether, may exist. Any barrier between the gas and the path's start wasn't searched for in DFT. Where a path's products lie above its saddle, it was ranked mostly by their energy in the potential. The potential also searched for deeper bound states, from about 30 starts in which the ligand had already passed. By the potential, none was deep enough for its rise to the products to exceed the path's largest.", "zero_point_terms": "They are harmonic, from the vibrations of 16 atoms at and around the reacting bonds, with all the others held.", "warnings": "The optimiser's points go through the program's interface for dynamics, which can warn of a trajectory's energy whenever the search jumps to an unrelated structure. A real change of electronic state at a given structure shows against its single point, and is then listed as a doubt."}, "known_errors": ["This sort missed our check against the temperatures at which chlorosilanes begin to exchange Cl for F on fluoride powders, which tests only an order. Over 14 cases, the path's highest point over the free reagent in r²SCAN+rVV10 put 16 of 22 like pairs (73%) in the measured order, where the mark was 75% and chance gives 50%. No other reagent or sort of surface was tested. Si(CH₃)₄, which doesn't react, lay above SiCl₄ on 5 of the 5 fluorides that have both values, where the mark was 5 of 6. No single step's measured barrier was found.", "A search with twice the effort and another seed led DFT to a highest saddle or a product over 0.1 eV lower in 8 of 28 repeated cases (by up to 1.19 eV), and to another sort of outcome in 3. On bare oxides alone, it found a lower one in 4 of 7. A finer k-mesh changed 14 cases' energies by 0.003 eV on average (0.4% of their mean size), and by at most 0.01.", "Molecules and crystals passed our check of the changes between like cases, against measured or tabulated enthalpies, which include the vibrations that these energies lack. r²SCAN+rVV10's mean errors, with their shares of the enthalpies' mean size, were 0.17 eV (5%) for 19 sublimations of halides, 0.10 eV (9%) for 13 gaseous dimers and adducts, 0.31 eV (33%) for 9 gas reactions that each exchange two to four F for Cl (half of it from InF₃ alone) and 0.33 eV (35%) for 4 reactions that form gaseous acetylacetonates. In the first two groups its values mostly lie above the enthalpies. On r²SCAN+rVV10's structures the four shares were 4, 8, 50 and 52% in HSE06-D3(BJ); 11, 10, 39 and 46% in rev-vdW-DF2; 43, 42, 41 and 53% in RPBE; 4, 5, 35 and 24% in ωB97M-V.", "Energies are electronic ones, extrapolated to no smearing, with no zero-point, thermal or entropy terms and no spin–orbit coupling. They hold for this slab and coverage, and the slab's size wasn't varied for this case."], "doubts": ["An amorphous surface has many unlike sites, and this is one site of one small model.", "Some of these results are doubtful; see the notes after them."], "reacting_bonds": {"site_and_mechanism": "Si goes to a bridging F of the same Al atom", "bonds_to_form": ["Cl111–Al1", "Si109–F57"], "bonds_to_break": ["Si109–Cl111"], "bonds_free_to_break_or_stay": ["F57–Al1"]}, "outcome": "One saddle was found on the path.", "values": [{"quantity": "barrier", "definition": "The energy of the saddle less that of the adsorbed complex. The path itself starts 0.04 eV above the latter, and no barrier between those two was calculated.", "eV": {"r²SCAN+rVV10": 1.11, "HSE06-D3(BJ)": 1.18, "rev-vdW-DF2": 1.1, "RPBE": 1.51, "ωB97M-V": 1.04}, "agreement": "The slab's 4 methods with dispersion span 0.14 eV, or 13% of r²SCAN+rVV10's value.", "zero_point_term_to_add_eV": {"r²SCAN+rVV10": -0.01}}, {"quantity": "saddle's energy from the gas", "definition": "The energy of the saddle less that of the reactants apart. It's negative where the saddle lies below the gas's level.", "eV": {"r²SCAN+rVV10": 0.43, "HSE06-D3(BJ)": 0.41, "rev-vdW-DF2": 0.54, "RPBE": 1.74, "ωB97M-V": 0.36}, "agreement": "The slab's 4 methods with dispersion agree on the sign, and span 0.18 eV, or 42% of r²SCAN+rVV10's value. RPBE, without dispersion, has the same sign as r²SCAN+rVV10.", "zero_point_term_to_add_eV": {"r²SCAN+rVV10": 0.01}}, {"quantity": "reverse barrier", "definition": "The energy of the saddle less that of the path's end.", "eV": {"r²SCAN+rVV10": 1.45, "HSE06-D3(BJ)": 1.5, "rev-vdW-DF2": 1.36, "RPBE": 1.63, "ωB97M-V": 1.42}, "agreement": "The slab's 4 methods with dispersion span 0.14 eV, or 10% of r²SCAN+rVV10's value.", "zero_point_term_to_add_eV": {"r²SCAN+rVV10": -0.01}}, {"quantity": "largest rise", "definition": "Each method's own largest rise from one state to a later one, between the reactants and the products, among the states that it calculated. In r²SCAN+rVV10 it's from the adsorbed complex to the saddle.", "eV": {"r²SCAN+rVV10": 1.11, "HSE06-D3(BJ)": 1.18, "rev-vdW-DF2": 1.1, "RPBE": 1.74, "ωB97M-V": 1.04}, "agreement": "The slab's 4 methods with dispersion span 0.14 eV, or 13% of r²SCAN+rVV10's value.", "zero_point_term_to_add_eV": {"r²SCAN+rVV10": -0.01}}, {"quantity": "adsorption energy", "definition": "The energy of the adsorbed complex less that of the reactants apart. It's negative where the gas binds, before it reacts. Only places near the reacting sites were searched.", "eV": {"r²SCAN+rVV10": -0.68, "HSE06-D3(BJ)": -0.77, "rev-vdW-DF2": -0.56, "RPBE": 0.24, "ωB97M-V": -0.68}, "agreement": "The slab's 4 methods with dispersion agree on the sign, and span 0.21 eV, or 31% of r²SCAN+rVV10's value. RPBE, without dispersion, has the opposite sign to r²SCAN+rVV10.", "zero_point_term_to_add_eV": {"r²SCAN+rVV10": 0.02}}, {"quantity": "reaction energy", "definition": "The energy of the products apart less that of the reactants apart. It's negative where the step releases energy. The surface after was relaxed from this path's end, and may not be in its lowest form.", "eV": {"r²SCAN+rVV10": -0.19, "HSE06-D3(BJ)": -0.23, "rev-vdW-DF2": -0.14, "RPBE": -0.01, "ωB97M-V": -0.22}, "agreement": "The slab's 4 methods with dispersion agree on the sign, and span 0.09 eV, or 47% of r²SCAN+rVV10's value.", "zero_point_term_to_add_eV": {"r²SCAN+rVV10": 0.0}}, {"quantity": "reaction energy before anything leaves", "definition": "The energy of the path's end less that of the reactants apart.", "eV": {"r²SCAN+rVV10": -1.03, "HSE06-D3(BJ)": -1.09, "rev-vdW-DF2": -0.82, "RPBE": 0.11, "ωB97M-V": -1.06}, "agreement": "The slab's 4 methods with dispersion agree on the sign, and span 0.27 eV, or 26% of r²SCAN+rVV10's value. RPBE, without dispersion, has the opposite sign to r²SCAN+rVV10.", "zero_point_term_to_add_eV": {"r²SCAN+rVV10": 0.02}}, {"quantity": "desorption energy of what leaves", "definition": "The energy of the products apart less that of the path's end. It includes the surface's relaxation afterwards, and no barrier to it was searched for.", "eV": {"r²SCAN+rVV10": 0.84, "HSE06-D3(BJ)": 0.87, "rev-vdW-DF2": 0.68, "RPBE": -0.13, "ωB97M-V": 0.84}, "agreement": "The slab's 4 methods with dispersion agree on the sign, and span 0.19 eV, or 23% of r²SCAN+rVV10's value. RPBE, without dispersion, has the opposite sign to r²SCAN+rVV10.", "zero_point_term_to_add_eV": {"r²SCAN+rVV10": -0.03}}, {"quantity": "reaction energy once the surface has settled", "definition": "The same equation's energy, with the surface after in the lowest form that a separate search found for the ligand on that atom. It was relaxed by DFT, at a cutoff of 570 eV throughout, and no path to it was calculated. This record's doubts don't cover that form. It counts from the lower form of the starting surface, and not from the path's own. In that form, 1 of the surface's own O has changed site. That state's energy includes this, on which the methods can differ much. Any moves count from a rebuilt surface, 0.21 eV below the prepared one in r²SCAN+rVV10, in which the Al atom has 4 F and 2 O as neighbours. An O and an F have also traded sites about 5 Å from that atom, which gives 0.05 eV of that gain.", "eV": {"r²SCAN+rVV10": -0.24, "rev-vdW-DF2": -0.14, "RPBE": -0.05, "HSE06-D3(BJ)": -0.24, "ωB97M-V": -0.23}, "agreement": "The slab's 4 methods with dispersion agree on the sign, and span 0.10 eV, or 42% of r²SCAN+rVV10's value. RPBE, without dispersion, has the same sign as r²SCAN+rVV10."}], "rate_constants": {"about": "log₁₀ of rates in s⁻¹ over one saddle at one site, by harmonic transition-state theory. Each takes its method's energies, and r²SCAN+rVV10's quantum vibrations of the atoms that the zero-point terms cover, with those under 50 cm⁻¹ raised to that. The spread is that of the methods with dispersion. It isn't the whole error, since tunnelling, other paths, anharmonic motion and the other atoms' entropy are left out. None is given where a barrier is too low for the theory, or from a molecule that the method binds by under 3kT. They haven't been checked against measurements, and aren't rates of growth or etching.", "tables": [{"of": "From the gas over the saddle. It's for a free site and an ideal gas at 1 Torr, and holds while adsorbed molecules mostly desorb again. None is given where they would mostly fill the site.", "rates": [{"celsius": 150, "log10_per_second": {"r²SCAN+rVV10": -5.6, "HSE06-D3(BJ)": -5.4, "rev-vdW-DF2": -6.9, "RPBE": -21.3, "ωB97M-V": -4.8}, "spread_in_decades": 2.1}, {"celsius": 250, "log10_per_second": {"r²SCAN+rVV10": -4.4, "HSE06-D3(BJ)": -4.3, "rev-vdW-DF2": -5.5, "RPBE": -17.1, "ωB97M-V": -3.8}, "spread_in_decades": 1.7}, {"celsius": 350, "log10_per_second": {"r²SCAN+rVV10": -3.6, "HSE06-D3(BJ)": -3.5, "rev-vdW-DF2": -4.6, "RPBE": -14.3, "ωB97M-V": -3.1}, "spread_in_decades": 1.5}]}, {"of": "From the adsorbed complex over the saddle. The molecule can desorb instead, so this doesn't rank gases by how readily they react.", "rates": [{"celsius": 150, "log10_per_second": {"r²SCAN+rVV10": -0.9, "HSE06-D3(BJ)": -1.8, "rev-vdW-DF2": -0.8, "RPBE": null, "ωB97M-V": -0.1}, "spread_in_decades": 1.7}, {"celsius": 250, "log10_per_second": {"r²SCAN+rVV10": 1.6, "HSE06-D3(BJ)": 0.9, "rev-vdW-DF2": 1.7, "RPBE": null, "ωB97M-V": 2.2}, "spread_in_decades": 1.3}, {"celsius": 350, "log10_per_second": {"r²SCAN+rVV10": 3.3, "HSE06-D3(BJ)": 2.7, "rev-vdW-DF2": 3.4, "RPBE": null, "ωB97M-V": 3.8}, "spread_in_decades": 1.1}]}, {"of": "Backwards from the path's end over the saddle. The molecule can desorb instead, so this doesn't rank gases by how readily they react.", "rates": [{"celsius": 150, "log10_per_second": {"r²SCAN+rVV10": -5.2, "HSE06-D3(BJ)": -5.8, "rev-vdW-DF2": -4.1, "RPBE": null, "ωB97M-V": -4.8}, "spread_in_decades": 1.7}, {"celsius": 250, "log10_per_second": {"r²SCAN+rVV10": -1.9, "HSE06-D3(BJ)": -2.4, "rev-vdW-DF2": -1.0, "RPBE": null, "ωB97M-V": -1.6}, "spread_in_decades": 1.4}, {"celsius": 350, "log10_per_second": {"r²SCAN+rVV10": 0.3, "HSE06-D3(BJ)": -0.1, "rev-vdW-DF2": 1.1, "RPBE": null, "ωB97M-V": 0.6}, "spread_in_decades": 1.2}]}]}, "states": {"about": "All of these are r²SCAN+rVV10's, unless a key names another method. An atom's number is its place in the cell, and a bonded neighbour is any atom within about 1.3 times the sum of the covalent radii, which at a saddle can be a mere contact. Energies count from the surface before the step, with any arriving gas far away. An imaginary wavenumber is from DFT's curvature along a direction that the optimiser's model gave, so its size is a lower limit. Stiff vibrations are the harmonic ones above 1300 cm⁻¹, of the atoms around the reacting bonds alone. A slab's gap and edges are those of the whole thin slab at its k-points, surface states and underside included, so they aren't the material's own. Where a molecule has no bound empty level, its LUMO is a state of its box. The dipole is the whole cell's, and is positive where its positive end is on top.", "in_order": [{"state": "the surface before the step", "is": "a minimum", "lengths_Å": {"F57–Al1": 2.08}, "bonded_neighbours_Å": {"Al1": "F51 1.69, F59 1.93, F38 1.98, F57 2.08, O92 1.82, O83 1.91", "F57": "Al3 1.75, Al1 2.08"}, "bader_charges_e": {"Al1": 2.63, "F57": -0.89}, "gap_eV": {"r²SCAN+rVV10": 4.65, "HSE06-D3(BJ)": 5.74}, "band_edges_from_the_vacuum_eV": {"r²SCAN+rVV10": {"highest_filled": -7.95, "lowest_empty": -3.31}, "HSE06-D3(BJ)": {"highest_filled": -8.81, "lowest_empty": -3.07}}, "dipole_e_Å": -0.02}, {"state": "the arriving gas", "is": "a molecule of SiCH₃Cl₃", "lengths_Å": {"Si109–Cl111": 2.04}, "stiff_vibrations_per_cm": [1443, 1444, 3043, 3127, 3128], "bonded_neighbours_Å": {"Si109": "C113 1.84, Cl111 2.04, Cl110 2.04, Cl112 2.04", "Cl111": "Si109 2.04"}, "bader_charges_e": {"Si109": 2.99, "Cl111": -0.78}, "homo_lumo_gap_eV": {"r²SCAN+rVV10": 7.48, "HSE06-D3(BJ)": 8.03}}, {"state": "the adsorbed complex", "is": "a minimum off the path, the lowest that was found with the gas whole, which may lie at another site", "energy_eV": -0.68, "lengths_Å": {"Si109–Cl111": 2.03, "Cl110–Al17": 2.59, "H115–F63": 2.25}, "stiff_vibrations_per_cm": [1438, 1445, 3027, 3114, 3134], "bonded_neighbours_Å": {"Al17": "O104 1.79, O81 1.81, O86 1.84, O91 1.85, Cl110 2.59", "F63": "Al26 1.66", "Si109": "C113 1.83, Cl112 2.03, Cl111 2.03, Cl110 2.12", "Cl110": "Si109 2.12, Al17 2.59", "Cl111": "Si109 2.03", "H115": "C113 1.09"}, "bader_charges_e": {"Al17": 2.58, "F63": -0.88, "Si109": 2.97, "Cl110": -0.79, "Cl111": -0.76, "H115": 0.09, "sum over the atoms from the gas": 0.04}, "gap_eV": {"r²SCAN+rVV10": 4.7, "HSE06-D3(BJ)": 5.8}, "dipole_e_Å": 0.41, "other_bonds_since_the_reactants": "Al17–Cl110 formed"}, {"state": "the path's start", "is": "a minimum", "energy_eV": -0.64, "lengths_Å": {"Cl111–Al1": 5.79, "Si109–F57": 3.95, "Si109–Cl111": 2.03, "F57–Al1": 2.05}, "other_bonds_since_the_reactants": "Al17–Cl110 formed"}, {"state": "the saddle", "is": "a saddle", "energy_eV": 0.43, "lengths_Å": {"Cl111–Al1": 3.52, "Si109–F57": 2.06, "Si109–Cl111": 2.19, "F57–Al1": 3.42}, "angles_deg": {"Si109–Cl111–Al1": 105, "F57–Al1–Cl111": 44, "Cl111–Si109–F57": 75, "Al1–F57–Si109": 112}, "imaginary_wavenumber_per_cm": 87, "stiff_vibrations_per_cm": [1448, 1450, 3030, 3123, 3125], "bonded_neighbours_Å": {"Al1": "F51 1.70, F38 1.89, F59 1.95, O83 1.80, O92 1.81", "F57": "Al3 1.82, Si109 2.06", "Si109": "C113 1.86, F57 2.06, Cl112 2.06, Cl110 2.07, Cl111 2.19", "Cl111": "Si109 2.19, Al3 2.60"}, "bader_charges_e": {"Al1": 2.62, "F57": -0.9, "Si109": 2.98, "Cl111": -0.78}, "gap_eV": {"r²SCAN+rVV10": 4.71, "HSE06-D3(BJ)": 5.81}, "dipole_e_Å": 0.24, "other_bonds_since_the_reactants": "Al3–Cl111 formed"}, {"state": "the path's end", "is": "a minimum", "energy_eV": -1.03, "lengths_Å": {"Cl111–Al1": 2.65, "Si109–F57": 1.67, "Si109–Cl111": 4.44, "F57–Al1": 5.86}, "stiff_vibrations_per_cm": [1434, 1440, 3043, 3128, 3139], "bonded_neighbours_Å": {"Al1": "F51 1.71, F38 1.93, F59 1.96, O92 1.83, O83 1.85, Cl111 2.65", "F57": "Si109 1.67, Al17 1.99", "Si109": "F57 1.67, C113 1.82, Cl112 2.01, Cl110 2.01", "Cl111": "Al3 2.20, Al1 2.65"}, "bader_charges_e": {"Al1": 2.62, "F57": -0.91, "Si109": 3.08, "Cl111": -0.83}, "gap_eV": {"r²SCAN+rVV10": 4.71, "HSE06-D3(BJ)": 5.81}, "dipole_e_Å": 0.53, "other_bonds_since_the_reactants": "Al3–Cl111 and Al17–F57 formed, and Al3–F57 parted"}, {"state": "the surface after the step", "is": "a minimum", "lengths_Å": {"Cl111–Al1": 2.6}, "bonded_neighbours_Å": {"Al1": "F51 1.71, F38 1.93, F59 1.96, O92 1.83, O83 1.86, Cl111 2.60", "Cl111": "Al3 2.19, Al1 2.60"}, "bader_charges_e": {"Al1": 2.62, "Cl111": -0.82}, "gap_eV": {"r²SCAN+rVV10": 4.67, "HSE06-D3(BJ)": 5.76}, "band_edges_from_the_vacuum_eV": {"r²SCAN+rVV10": {"highest_filled": -8.02, "lowest_empty": -3.35}, "HSE06-D3(BJ)": {"highest_filled": -8.87, "lowest_empty": -3.1}}, "dipole_e_Å": -0.07, "other_bonds_since_the_reactants": "Al3–Cl111 formed"}, {"state": "the leaving gas", "is": "a molecule of SiCH₃Cl₂F", "lengths_Å": {"Si109–F57": 1.58}, "stiff_vibrations_per_cm": [1443, 1446, 3039, 3123, 3130], "bonded_neighbours_Å": {"F57": "Si109 1.58", "Si109": "F57 1.58, C113 1.83, Cl112 2.03, Cl110 2.03"}, "bader_charges_e": {"F57": -0.87, "Si109": 3.1}, "homo_lumo_gap_eV": {"r²SCAN+rVV10": 7.93, "HSE06-D3(BJ)": 8.3}}]}, "structures": {"about": "Positions in Å of the reacting groups and the atoms that hold them, with the vacuum along +z. The minima and saddles are r²SCAN+rVV10's. The slab is periodic in its plane, so two bonded atoms may be printed a cell apart.", "the path's start": "Al1 8.32 4.42 13.28; Al3 8.16 7.25 13.67; Al17 9.40 9.68 13.49; F38 10.27 4.72 13.21; F51 8.60 2.93 14.03; F57 8.59 5.89 14.69; F59 6.51 4.72 13.93; O83 7.49 3.70 11.73; O92 8.23 5.96 12.30; Si109 11.30 7.66 16.96; Cl110 11.07 9.28 15.67; Cl111 9.58 7.51 18.02; Cl112 11.51 5.96 15.86; C113 12.77 8.00 17.98; H114 13.64 8.07 17.32; H115 12.65 8.94 18.53; H116 12.92 7.19 18.70", "the saddle": "Al1 8.35 4.26 13.10; Al3 8.33 7.36 13.71; Al17 9.31 9.80 13.31; F38 10.22 4.56 13.21; F51 8.54 2.78 13.90; F57 10.02 7.00 14.29; F59 6.66 4.74 13.94; O83 7.49 3.70 11.63; O92 8.32 5.96 12.45; Si109 10.36 6.88 16.31; Cl110 10.98 8.84 16.04; Cl111 8.29 6.21 16.04; Cl112 11.73 5.42 15.81; C113 10.33 6.78 18.16; H114 11.32 7.02 18.55; H115 9.61 7.49 18.57; H116 10.05 5.78 18.49", "the path's end": "Al1 8.33 4.34 13.21; Al3 8.17 7.32 13.70; Al17 9.45 9.72 13.56; F38 10.24 4.60 13.12; F51 8.55 2.81 13.94; F57 10.57 9.39 15.16; F59 6.55 4.72 13.92; O83 7.49 3.70 11.68; O92 8.25 5.97 12.38; Si109 10.63 9.71 16.79; Cl110 10.55 11.71 16.92; Cl111 8.89 5.93 15.24; Cl112 12.38 8.92 17.37; C113 9.18 8.92 17.58; H114 9.25 9.06 18.66; H115 8.26 9.38 17.22; H116 9.15 7.85 17.36"}, "notes_on_the_results": {"doubts": ["In the adsorbed complex, from which the barrier counts, the gas is bonded to Al17 and not to the reacting site. It binds there by 0.68 eV in r²SCAN+rVV10, so much of that value may be its release, and not the reaction's own barrier."]}, "run_times": ["search for a molecule's low forms with the learned potential OrbMol-v2, 2 runs (8 atoms): 15 to 17 s each on 8 vCPUs (AMD EPYC, Intel Xeon).", "search for the step's paths with the learned potential PET-MAD and D3(BJ) (116 atoms): 5,093 s on 16 vCPUs (AMD EPYC).", "r²SCAN+rVV10 relaxation, with the learned potential PET-MAD choosing the steps, 18 runs (108 to 116 atoms): 36 to 246 s each on 16 vCPUs (AMD EPYC, Intel Xeon, Intel Xeon 6975P-C).", "r²SCAN+rVV10 single point, with a search for lower electronic states, 21 runs (108 to 116 atoms): 51 to 262 s each on 16 vCPUs (AMD EPYC, AMD EPYC 9755, Intel Xeon, Intel Xeon 6975P-C).", "r²SCAN+rVV10 relaxation of a molecule in the DFT code, with the learned potential PET-MAD choosing the steps, 3 runs (8 atoms): 45 to 62 s each on 8 vCPUs (AMD EPYC, Intel Xeon).", "r²SCAN+rVV10 single point of a molecule in the DFT code, with a search for lower electronic states, 5 runs (8 atoms): 39 to 70 s each on 8 vCPUs (AMD EPYC, AMD EPYC 9755, Intel Xeon).", "r²SCAN+rVV10 search for saddles and their ends in the DFT code, with the learned potential PET-MAD choosing the steps (116 atoms): 1,834 s on 16 vCPUs (Intel Xeon).", "rev-vdW-DF2 single point of a molecule in the DFT code, with a search for lower electronic states, 4 runs (8 atoms): 39 to 59 s each on 8 vCPUs (AMD EPYC, Intel Xeon).", "RPBE single point of a molecule in the DFT code, with a search for lower electronic states, 4 runs (8 atoms): 21 to 33 s each on 8 vCPUs (AMD EPYC, Intel Xeon).", "HSE06-D3(BJ) single point of a molecule in the DFT code, with a search for lower electronic states, 4 runs (8 atoms): 44 to 61 s each on 8 vCPUs (AMD EPYC, Intel Xeon).", "ωB97M-V single point of a molecule in the DFT code, with a search for lower electronic states, 2 runs (8 atoms): 223 to 229 s each on 8 vCPUs (AMD EPYC).", "rev-vdW-DF2 single point, with a search for lower electronic states, 3 runs (108 atoms): 51 to 81 s each on 16 vCPUs (AMD EPYC, AMD EPYC 9755, Intel Xeon).", "RPBE single point, with a search for lower electronic states, 3 runs (108 atoms): 22 to 40 s each on 16 vCPUs (AMD EPYC, AMD EPYC 9755).", "HSE06-D3(BJ) single point, with a search for lower electronic states (108 atoms): 13 s on one H200.", "ωB97M-V single point, with a search for lower electronic states (108 atoms): 27 s on one H200.", "rev-vdW-DF2 single points on 4 structures in the DFT code, with a search for lower electronic states (116 atoms): 297 s on 16 vCPUs (Intel Xeon).", "RPBE single points on 4 structures in the DFT code, with a search for lower electronic states (116 atoms): 221 s on 16 vCPUs (AMD EPYC 9755).", "HSE06-D3(BJ) single points on 4 structures in the DFT code, with a search for lower electronic states (116 atoms): 80 s on one H100.", "ωB97M-V single points on 4 structures in the DFT code, with a search for lower electronic states (116 atoms): 125 s on one H100.", "r²SCAN+rVV10 force constants by finite differences in the DFT code, 5 runs (108 to 116 atoms): 322 to 1,693 s each on 16 vCPUs (AMD EPYC, AMD EPYC 9755, Intel Xeon, Intel Xeon 6975P-C).", "r²SCAN+rVV10 force constants by finite differences in the DFT code, 2 runs (8 atoms): 338 to 445 s each on 8 vCPUs (AMD EPYC, Intel Xeon).", "search for bound states with the learned potential PET-MAD and D3(BJ) (116 atoms): 350 s on 16 vCPUs (AMD EPYC).", "search for low forms with the learned potential PET-MAD and D3(BJ), 5 runs (104 to 108 atoms): 659 to 4,035 s each on 16 vCPUs (AMD EPYC, Intel Xeon).", "search for low forms with the learned potential PET-MAD and D3(BJ) (108 atoms): 3,454 s on 32 vCPUs (AMD EPYC).", "HSE06-D3(BJ) single point, with a search for lower electronic states (108 atoms): 13 s on one H100.", "ωB97M-V single point, with a search for lower electronic states (108 atoms): 32 s on one H100.", "HSE06-D3(BJ) single point, with a search for lower electronic states (108 atoms): 182 s on 16 vCPUs (AMD EPYC).", "ωB97M-V single point, with a search for lower electronic states (108 atoms): 413 s on 16 vCPUs (AMD EPYC).", "r²SCAN+rVV10 relaxation of a molecule in the DFT code, with the learned potential OrbMol-v2 choosing the steps, 2 runs (8 atoms): 35 to 36 s each on 16 vCPUs (AMD EPYC).", "a run of the DFT code that needed more memory, 2 runs (8 atoms): 96 to 100 s each on 8 vCPUs (AMD EPYC).", "ωB97M-V single point of a molecule in the DFT code, with a search for lower electronic states, 2 runs (8 atoms): 15 to 22 s each on one H200."]}